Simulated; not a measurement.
{"formula": "Ca2TiVO6", "space_group": "P2_1/m", "property": "orbital make-up of the electronic states", "method": {"name": "r²SCAN+U (U = 1.4 eV on Ti and 1 eV on V), with Löwdin's projections of the states", "program": "our DFT code", "known_error": "In our tests on eleven compounds of Cr to Ni, VASP's U, which acts on other orbitals than our DFT code's, gave the d states 1 to 9 points more of the valence edge, in one made the lowest empty state another band's, and moved the d states' centre up by up to 0.4 eV and the anion's p down by up to 0.6 in the five where those were compared, while another choice of orbitals often changes a share by 10 to 60% of itself."}, "notes": ["Our DFT code projects the states on free atoms' orbitals, made orthogonal by Löwdin's method, and our own script averages over energy, so counts and shares are approximate.", "A shell's centre is the mean energy of the middle 80% of its filled states, over all its element's atoms, and its marks are the means around their 10% and 90% points. Its count includes its share of the bonds, so a formally empty shell has one too.", "What a shell has below the lowest energy that is counted, as in the 2s bands of N, O and F, is left out, so its count can be short.", "Energies are from the valence-band top, and states are counted down to −12 eV. A shell may have gaps between its marks, so its centre is a mean and needn't be a level. Weight in a distant band can pull a mark far out, and the centre too.", "The U lowers the filled states of the shell that it acts on and raises the empty ones, so these figures depend on its size.", "The shares of the highest filled and the lowest empty state are means over any states that are degenerate with them. Those within 0.3 eV can differ, since a flatter band nearby can outweigh that state.", "The rest of the states lies in shells that aren't named, such as most elements' outer s, or in no orbital, as between the atoms. Most metals' empty p shells aren't projected on, so their neighbours' counts and shares take in part of that weight.", "The empty d shell of Ca is projected on for the shares, and not for the counts.", "The d shell of Ca is wide enough to take in part of the neighbours' states, so its weight in the filled states can be too high.", "The remaining notes are on the crystal's structure and ground state.", "r²SCAN+U can choose the wrong magnetic order, or give one to a crystal that really has none.", "A U can give moments to a compound with one d electron that really has none, as it does the metal SrVO₃, and VO₂, whose ions really pair."], "caution": "The crystal's structure or ground state is in some doubt; see the notes after the results.", "values": {"filled_shells": {"Ti 3d": {"electrons_per_atom": 1.9, "centre_eV": -4.63, "lower_mark_eV": -5.7, "upper_mark_eV": -2.7}, "V 3d": {"electrons_per_atom": 2.9, "centre_eV": -3.77, "lower_mark_eV": -5.7, "upper_mark_eV": -0.1}, "O 2p": {"electrons_per_atom": 5.1, "centre_eV": -3.61, "lower_mark_eV": -5.5, "upper_mark_eV": -1.9}}, "shares_within_0.3_eV_of_the_valence_band_top_percent": {"V 3d": 65, "O 2p": 29, "Ti 3d": 3, "Ca 3d": 2, "the rest": 2}, "shares_within_0.3_eV_of_the_conduction_band_bottom_percent": {"V 3d": 67, "Ti 3d": 21, "O 2p": 10, "Ca 3d": 1, "the rest": 1}, "shares_of_the_highest_filled_state_percent": {"V 3d": 65, "O 2p": 30, "Ca 3d": 2, "the rest": 3}, "shares_of_the_lowest_empty_state_percent": {"V 3d": 67, "Ti 3d": 24, "O 2p": 8, "Ca 3d": 1, "the rest": 1}}, "structure": {"cell": {"a": 5.316, "b": 7.618, "c": 5.424, "beta": 90.95}, "sites": [["Ca", "2e", 0.0092, 0.25, 0.5408], ["Ca", "2e", 0.4949, 0.25, 0.0423], ["Ti", "2a", 0, 0, 0], ["V", "2d", 0.5, 0, 0.5], ["O", "2e", 0.5736, 0.25, 0.4828], ["O", "2e", 0.9264, 0.25, 0.9787], ["O", "4f", 0.2167, 0.04, 0.2948], ["O", "4f", 0.2884, 0.0372, 0.7915]], "relaxed_in": "r²SCAN+U (U = 1.4 eV on Ti and 1 eV on V)", "starting_structure": "a calculated one from the Open Quantum Materials Database"}, "ground_state": {"method": "r²SCAN+U", "program": "our DFT code", "energy_above_hull_meV_per_atom": 10, "magnetic_order": "antiferromagnetic"}, "notes_on_the_results": {"notes": ["The remaining notes are on the crystal's structure and ground state.", "The electrons with a U may settle in several states, and this is the lowest that a search found in this cell."]}, "run_times": {"this_property": ["Our DFT code, r²SCAN+U single point with density of states, 2 runs (20 atoms, 144 k-points, 880-point k-mesh for the density of states, spin-polarised): 2.5 to 4.5 min each on 16 vCPUs (AMD EPYC).", "Of these, the runs added for the analysis of the shells (methods run: r²SCAN+U) used 40 vCPU-minutes.", "Of these, the runs added for the analysis of the band edges (methods run: r²SCAN+U) used 72 vCPU-minutes.", "A calculation may also rest on runs that weren't added for it."]}}